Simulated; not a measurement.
{"series": "Loss of CF3 from Si(CF3)Z3 as a radical, in the gas", "what_changes": "the ligand Z, which stays", "about": "These values are gathered from the members' own records, and the series may have further members that aren't given here. A pair of members is compared in the methods that have both. The methods disagree on it if two put it in opposite orders, each by more than any stated margin, and it's otherwise too close to tell if one is within that margin. Signs are counted likewise. A percentage is null where the mean size is within the margin. Agreement between methods doesn't show that they're right.", "quantities": [{"quantity": "the reaction's enthalpy at 298 K, in kJ/mol", "methods_and_checks": ["Single points, in Gaussian bases, on PBE0-D3(BJ) structures, with shared vibrational and spin–orbit terms. CCSD(T) is in a triple-zeta basis, with MP2's correction to quadruple zeta. A member may never have been made. The check that follows covers only the members that are marked as within it. On 36 measured main-group bond enthalpies (nearly all to H, halogens or alkyls, and none of them to Ga or In), ωB97M-V is off by a mean of 10 kJ/mol (3.1%), and passes the marks that were set beforehand."], "members": [{"member": "SiH3(CF3) (Z = H)", "note": "It's within the check.", "ωB97M-V": 364.5, "PBE0-D3(BJ)": 333.7, "r²SCAN-D4": 323.9, "ωB97M(2)": 360.4, "CCSD(T)": 354.3}, {"member": "SiMe3(CF3) (Z = Me)", "note": "It's within the check.", "ωB97M-V": 402.9, "PBE0-D3(BJ)": 365.5, "r²SCAN-D4": 358.6, "ωB97M(2)": 396.2, "CCSD(T)": 390.3}, {"member": "Si(CF3)4 (Z = CF3, trifluoromethyl)", "note": "It's within the check.", "ωB97M-V": 353.9, "PBE0-D3(BJ)": 320.9, "r²SCAN-D4": 314.5, "ωB97M(2)": 350.1, "CCSD(T)": 345.8}, {"member": "Si(CF3)Cl3 (Z = Cl)", "note": "It's within the check.", "ωB97M-V": 361.0, "PBE0-D3(BJ)": 326.9, "r²SCAN-D4": 319.2, "ωB97M(2)": 358.2, "CCSD(T)": 353.8}, {"member": "Si(CF3)(NMe2)3 (Z = NMe2, dimethylamido)", "note": "It's within the check.", "ωB97M-V": 404.6, "PBE0-D3(BJ)": 362.8, "r²SCAN-D4": 353.6, "ωB97M(2)": 396.0, "CCSD(T)": 392.0}, {"member": "Si(CF3)(OMe)3 (Z = OMe, methoxo)", "note": "It's within the check.", "ωB97M-V": 404.9, "PBE0-D3(BJ)": 366.9, "r²SCAN-D4": 357.8, "ωB97M(2)": 397.0, "CCSD(T)": 395.6}], "agreement": {"margin": 4.0, "all methods": {"on_each_member's_sign": {"agree": 6, "disagree": 0}, "on_each_pair's_order": {"agree": 11, "disagree": 0, "too_close_to_tell": 4}}, "PBE0-D3(BJ) against ωB97M-V": {"on_each_member's_sign": {"agree": 6, "disagree": 0}, "on_each_pair's_order": {"agree": 11, "disagree": 0, "too_close_to_tell": 4}, "mean_difference": -35.9, "mean_absolute_difference_as_percent_of_the_mean_size": 9.4, "mean_absolute_difference_in_changes_between_members_as_percent_of_their_mean_size": 17.3}, "r²SCAN-D4 against ωB97M-V": {"on_each_member's_sign": {"agree": 6, "disagree": 0}, "on_each_pair's_order": {"agree": 11, "disagree": 0, "too_close_to_tell": 4}, "mean_difference": -44.0, "mean_absolute_difference_as_percent_of_the_mean_size": 11.5, "mean_absolute_difference_in_changes_between_members_as_percent_of_their_mean_size": 18.9}, "ωB97M(2) against ωB97M-V": {"on_each_member's_sign": {"agree": 6, "disagree": 0}, "on_each_pair's_order": {"agree": 11, "disagree": 0, "too_close_to_tell": 4}, "mean_difference": -5.65, "mean_absolute_difference_as_percent_of_the_mean_size": 1.5, "mean_absolute_difference_in_changes_between_members_as_percent_of_their_mean_size": 10.3}, "CCSD(T) against ωB97M-V": {"on_each_member's_sign": {"agree": 6, "disagree": 0}, "on_each_pair's_order": {"agree": 11, "disagree": 0, "too_close_to_tell": 4}, "mean_difference": -10.0, "mean_absolute_difference_as_percent_of_the_mean_size": 2.6, "mean_absolute_difference_in_changes_between_members_as_percent_of_their_mean_size": 9.8}}}, {"quantity": "the length of the bond that breaks, in Å", "methods_and_checks": ["Relaxed in PBE0-D3(BJ), in the DFT code. On 33 measured gas-phase bond lengths, PBE0-D3(BJ) is off by a mean of 0.009 Å (0.5%), and passes the marks that were set beforehand."], "members": [{"member": "SiH3(CF3) (Z = H)", "PBE0-D3(BJ)": 1.933}, {"member": "SiMe3(CF3) (Z = Me)", "PBE0-D3(BJ)": 1.939}, {"member": "Si(CF3)4 (Z = CF3, trifluoromethyl)", "PBE0-D3(BJ)": 1.935}, {"member": "Si(CF3)Cl3 (Z = Cl)", "PBE0-D3(BJ)": 1.93}, {"member": "Si(CF3)(NMe2)3 (Z = NMe2, dimethylamido)", "PBE0-D3(BJ)": 1.959}, {"member": "Si(CF3)(OMe)3 (Z = OMe, methoxo)", "PBE0-D3(BJ)": 1.93}]}]}